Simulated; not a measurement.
{"formula": "CaCuGeO4·H2O", "space_group": "P2_1/c", "property": "lattice thermal conductivity", "of": {"temperature_K": 600}, "method": {"name": "the phonons' Boltzmann equation with three-phonon, four-phonon and isotope scattering but none by spins, and wave-like tunnelling between branches, on forces from r²SCAN", "program": "The DFT code, and phono3py 4.13, with our own scripts for the force constants, the four-phonon rates and the isotopes' scattering", "known_error": "In our test of r²SCAN near 300 K on 7 crystals with such strongly damped phonons, it was typically a factor of 1.4 from the measured value, and mostly too low. None of those was a metal or a magnet, or held hydrogen. Our first tests had four-phonon rates from the quartic constants alone. With this record's method, on r²SCAN's or r²SCAN+rVV10's forces from the DFT code, 68 crystals' conductivities near 300 K lay a median of 12% above their measured values, and missed them by a factor of 1.3 on average. Most of those have no molecular ion."}, "notes": ["The crystal is taken as perfectly ordered, and any mixing of its elements on one kind of site, as in a solid solution, would usually lower the conductivity, and greatly if their masses differ widely.", "The conductivity is a mean over directions, for the perfect lattice as it is at 0 K, whether or not that survives to this temperature.", "The force constants were fitted to the forces in 36 randomly displaced supercells, with Born charges found by perturbation theory with PBEsol+U, on the crystal as relaxed in that, with a U of 7 eV on Cu.", "The strongest bonds set the cubic forces' share, which says little of a loosely held atom.", "The carriers' medians are weighted by the heat that each mode carries, and that of the free path needn't be the product of the other two. These medians follow whichever modes still carry the heat, so more scattering can raise them.", "Branches are counted from the lowest at each wavevector.", "The phonons' mesh has 105 wavevectors, and a listed mode's share of the heat is that of all its equivalent wavevectors together. The modes nearest Γ also stand for the longer waves that the mesh misses, so their shares, and those of the lowest frequencies, depend on the mesh.", "Tunnelling between branches is in the conductivity, and is left out of the shares of the heat and of the medians.", "Hydrogen's zero-point motion is large, and its effect on the force constants is left out. In our test, r²SCAN gave LiH 1.5 times its measured conductivity, and NaH 3 times a pressed pellet's.", "An element's sites are numbered in the order in which the structure lists them.", "The heat capacity and the diffusivity too are the vibrations' alone.", "Wavevectors q are in the reciprocal axes of the conventional cell.", "The remaining notes are on the crystal's structure and ground state.", "r²SCAN can choose the wrong magnetic order, or give one to a crystal that really has none."], "caution": "Some of these results are doubtful; see the notes after them.", "structure": {"cell": {"a": 5.138, "b": 16.113, "c": 5.491, "beta": 102.44}, "sites": [["Ca", "4e", 0.1508, 0.1773, 0.3428], ["Cu", "2a", 0, 0, 0], ["Cu", "2d", 0.5, 0, 0.5], ["Ge", "4e", 0.4853, 0.1116, 0.9667], ["O", "4e", 0.138, 0.7085, 0.8699], ["O", "4e", 0.1642, 0.6053, 0.4692], ["O", "4e", 0.3394, 0.0487, 0.1725], ["O", "4e", 0.3422, 0.0865, 0.6563], ["O", "4e", 0.4001, 0.2115, 0.0433], ["H", "4e", 0.1367, 0.6677, 0.7359], ["H", "4e", 0.3189, 0.736, 0.9041]], "relaxed_in": "r²SCAN", "starting_structure": "a calculated one from the Materials Project"}, "values": {"conductivity_W_per_m_K": 2.9, "conductivity_by_axis_W_per_m_K": {"a": 2.9, "b": 2.9, "c": 2.8}, "principal_conductivities_W_per_m_K": [2.6, 2.9, 3.1], "isotopically_pure_conductivity_W_per_m_K": 2.9, "conductivity_in_100_nm_grains_W_per_m_K": 2.5, "conductivity_by_axis_within_one_100_nm_grain_W_per_m_K": {"a": 2.5, "b": 2.4, "c": 2.5}, "frequency_below_which_heat_is_carried_in_100_nm_grains_cm-1": {"50%": 74, "90%": 186}, "percent_of_heat_by_the_lowest_three_branches_in_100_nm_grains": 51, "lattice_thermal_diffusivity_mm2_per_s": 0.93, "isochoric_heat_capacity_MJ_per_m3_K": 3.08, "heat_carriers": {"median_free_path_nm": 15, "median_speed_km_per_s": 2.9, "median_lifetime_ps": 4.9, "percent_of_heat_capacity_that_carries_half_the_heat": 0.79}, "frequency_below_which_heat_is_carried_cm-1": {"50%": 65, "90%": 165}, "percent_of_heat_by_frequency_cm-1": {"0 to 25": 4, "25 to 50": 31, "50 to 75": 22, "75 to 100": 19, "100 to 125": 7, "125 to 150": 5, "150 to 175": 2, "175 to 200": 2, "200 to 225": 1, "225 to 250": 1, "over 250": 5}, "percent_of_heat_by_branch": {"1": 22, "2": 21, "3": 14, "4": 10, "5": 7, "6": 3, "7 to 120": 22}, "modes_that_carry_the_most_heat": [{"branch": 1, "at": "q = (0, 1/3, 0)", "equivalent_wavevectors": 2, "frequency_cm-1": 25, "speed_km_per_s": 3.5, "lifetime_ps": 32, "percent_of_heat": 4.0}, {"branch": 2, "at": "q = (1/7, 1/3, 0)", "equivalent_wavevectors": 4, "frequency_cm-1": 37, "speed_km_per_s": 3.1, "lifetime_ps": 16, "percent_of_heat": 3.9}, {"branch": 1, "at": "q = (1/7, 1/3, 0)", "equivalent_wavevectors": 4, "frequency_cm-1": 35, "speed_km_per_s": 3.0, "lifetime_ps": 15, "percent_of_heat": 3.4}, {"branch": 2, "at": "q = (0, 1/3, 0)", "equivalent_wavevectors": 2, "frequency_cm-1": 26, "speed_km_per_s": 3.7, "lifetime_ps": 22, "percent_of_heat": 3.1}, {"branch": 3, "at": "q = (0, 1/3, 0)", "equivalent_wavevectors": 2, "frequency_cm-1": 39, "speed_km_per_s": 4.8, "lifetime_ps": 12, "percent_of_heat": 2.8}, {"branch": 2, "at": "q = (1/7, 0, 0)", "equivalent_wavevectors": 2, "frequency_cm-1": 35, "speed_km_per_s": 3.5, "lifetime_ps": 13, "percent_of_heat": 2.4}, {"branch": 1, "at": "q = (1/7, 0, 0)", "equivalent_wavevectors": 2, "frequency_cm-1": 25, "speed_km_per_s": 2.6, "lifetime_ps": 20, "percent_of_heat": 2.1}, {"branch": 3, "at": "q = (1/7, 0, 0)", "equivalent_wavevectors": 2, "frequency_cm-1": 52, "speed_km_per_s": 4.9, "lifetime_ps": 5.7, "percent_of_heat": 2.1}], "heat_capacity_weighted_anharmonic_linewidth_percent_of_frequency": 4.8, "that_linewidth_without_four_phonon_scattering_percent": 2.9, "cubic_forces_at_classical_thermal_displacements_percent_of_harmonic": 24, "four_phonon_percent_of_heat_carrying_phonons_scattering": 8, "tunnelling_percent_of_conductivity": 25}, "ground_state": {"method": "r²SCAN", "program": "dft", "energy_above_hull_meV_per_atom": 0, "magnetic_order": "antiferromagnetic"}, "notes_on_the_results": {"notes": ["The isotopes' scattering is by Tamura's formula, with each atom's density of modes from our own sum over 8,333 wavevectors, in place of phono3py's widths.", "The four-phonon rates are our own sum of the golden rule. Beside the quartic constants, their amplitude has the cubic ones in second order, which cancel much of the quartic term where stiff bonds swing.", "Resonances, which the three-phonon rates already count, are subtracted from the four-phonon ones, and a rate that then falls below zero is set to zero.", "The direction of the lowest principal value lies 30° from c.", "The forces are those of the antiferromagnetic state that was calculated, at 0 K. Its spins then have less symmetry than the crystal, so the fit averages the force constants over their domains, and misses the harmonic forces by 0.7%. Heat that the spins carry is left out, and so is their scattering of phonons. That scattering would lower the lattice's part, above all where the spins are disordered. In our test at 300 K, MnF₂, MnO and MnTe, and NiO and Fe₂O₃ with a U, came out at 0.7 to 1.4 times their measured conductivities, but Cr₂O₃ at 3.4 times.", "The conductivity along b may not be converged, since the mesh of phonons has no more wavevectors along b than the coarser one that checks it.", "The value along c is rough, since in the relaxation-time approximation it changes by 33% between a coarser mesh of phonons and this one.", "The conductivity would be 8% higher without four-phonon scattering, and unchanged in the relaxation-time approximation.", "Our own correction for the longest sound waves, which phono3py's mesh samples poorly, gives 12% of the conductivity.", "The grains' walls are taken to scatter every phonon. The conductivity in grains includes 0.71 W/(m K) of tunnelling, which was calculated again with the walls' scattering added to the modes' widths. The values by axis within one grain include tunnelling.", "Tunnelling isn't calculated again for the mean values without four-phonon scattering and with one isotope of each element, but is held at 0.71 W/(m K).", "By the fitted force constants, the lowest optical mode at Γ is 69 cm⁻¹, moving the atoms mostly along a, with 42% of its kinetic energy on Cu (24% on Cu2 and 18% on Cu1), 27% on Ge and 27% on O; and the lowest mode of the waves that double the cell, at q = (0, 1/2, 0), is 37 cm⁻¹, with 32% of its kinetic energy on O, 28% on Ge, 24% on Cu (12% on Cu1 and 12% on Cu2) and 16% on Ca. Under 40 cm⁻¹ the fit can be off by tens of cm⁻¹, and can hide a weak instability. A mode can be low because its atoms are heavy, so these shares needn't show which atom is held most loosely.", "At 600 K its phonons are strongly damped. Heat then also shifts their frequencies, which is left out, and can change the value by a third or more.", "A separate calculation of its harmonic spectrum, by frozen waves, found no imaginary mode at its own wavevectors.", "The remaining notes are on the crystal's structure and ground state.", "Without a U, the gap in r²SCAN of a compound with moments on an open d shell can be several times too narrow."]}, "run_times": {"this_property": ["Drawing of randomly displaced supercells: 10 s on 4 vCPUs (Intel Xeon).", "r²SCAN single point, 40 runs (spin-polarised): from 61 s (400 atoms, 1 k-point) to 14 min (400 atoms, 2×2×2 k-mesh) on 16 vCPUs, summing to 2.5 h.", "PBEsol+U single point, 3 runs (80 atoms, spin-polarised): from 24 s (12 k-points) to 2.4 min (48 k-points) on 16 vCPUs (Intel Xeon), summing to 3.5 min.", "PBEsol+U search for the lowest filling of the orbitals (80 atoms, 4 k-points, spin-polarised, light settings): 6.1 min on 4 vCPUs (Intel Xeon).", "PBEsol+U relaxation (80 atoms, 12 k-points, spin-polarised, 6 steps): 67 s on 16 vCPUs (Intel Xeon).", "PBEsol+U single point with band energies, 3 runs (80 atoms, 48 k-points, spin-polarised): from 87 s (bands at 36 k-points) to 3.5 min (bands at 15 k-points) on 16 vCPUs, summing to 6.6 min.", "PBEsol+U DFPT permittivity and Born charges with their ground state (80 atoms, 24 k-points, further k-points of its own for the field's response, spin-polarised): 5.9 min on 16 vCPUs (Intel Xeon).", "phono3py and our own script, phonon Boltzmann transport with three-phonon scattering and randomly sampled four-phonon processes, after a fit of force constants to given forces (40 atoms, 105 three-phonon q-points): 54 min on 16 vCPUs (AMD EPYC).", "Together these used 60 vCPU-hours."]}}